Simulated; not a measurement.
{"formula": "CuMg3O4", "space_group": "Cmmm", "property": "magnetic ground state among collinear orders", "method": {"name": "r²SCAN", "program": "dft", "known_error": "On insulators without a U in our tests, it told rightly whether a magnet has a net moment or is an antiferromagnet in 124 of 135, missed measured ordered moments by 0.4 μB on average, and gave an order to 9 of 22 that really have none. Its competing phases and elements may have used one too. Put on one zero, their energies agreed within 0.13 meV per atom in nine of ten, but about one magnetic run in fifty ended in another state."}, "notes": ["The moments are spins alone, and a site's is that within a sphere whose radius is about 0.4 of its atom's shortest bond.", "A label such as O1 counts that element's sites, in the structure's order."], "caution": "Some of these results are doubtful; see the notes after them.", "structure": {"cell": {"a": 6.068, "b": 8.168, "c": 3.023}, "sites": [["Cu", "2a", 0, 0, 0], ["Mg", "2b", 0.5, 0, 0], ["Mg", "4f", 0.25, 0.25, 0.5], ["O", "4h", 0.267, 0, 0.5], ["O", "4i", 0, 0.2416, 0]], "relaxed_in": "r²SCAN", "starting_structure": "a calculated one from the Alexandria database"}, "values": {"magnetic_order": "antiferromagnetic", "kind_of_order_is_decided_in_this_method": true, "net_moment_μB_per_formula_unit": 0.0, "site_moments_μB": {"Cu": [0.67, -0.67], "O1": [0.06, -0.06], "O2": [0.08, -0.08]}, "list_of_orders": [{"order": "the ground state's order (spins opposed in none of the Cu–Cu pairs at 3.02 Å and all at 5.09 Å)", "energy_meV_per_magnetic_atom": -6.0}, {"order": "spins opposed in none of the Cu–Cu pairs at 3.02 Å and half at 5.09 Å", "energy_meV_per_magnetic_atom": -4.9}, {"order": "spins opposed in half of the Cu–Cu pairs at 3.02 Å and half at 5.09 Å", "energy_meV_per_magnetic_atom": -4.2}, {"order": "spins opposed in all of the Cu–Cu pairs at 3.02 Å and none at 5.09 Å", "energy_meV_per_magnetic_atom": -3.0}, {"order": "parallel spins", "energy_meV_per_magnetic_atom": 0}]}, "ground_state": {"method": "r²SCAN", "program": "dft", "energy_above_hull_meV_per_atom": 64}, "notes_on_the_results": {"notes": ["By their coarse meshes of k-points, the list's energies can be several meV off.", "Another structure of this formula, one from the Materials Project in space group Pm-3m, lies 33 meV per atom below the crystal.", "Spins are parallel out to 3.02 Å, and opposed in all of the Cu–Cu pairs at 5.09 Å and in all at 5.92 Å. The spins form alternating (010) layers, 4.1 Å apart.", "This is the lowest state found from eight collinear starts. The list's distances and energies, per Cu, are from rougher runs with fewer k-points, on the structure relaxed from parallel spins. With the full k-points, and relaxed only where that promised a gain, this state lies 6.0 meV per Cu below parallel spins. Relaxing this order promised next to no gain, so its structure is the one to which the parallel start relaxed. The list leaves out further states, from −1.6 up. In the list, the state at 0 is a metal.", "Without a U, the gap in r²SCAN of a compound with moments on an open d shell can be several times too narrow."]}}